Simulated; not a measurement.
{"formula": "Ca6As2N", "space_group": "P2_1/c", "property": "orbital make-up of the electronic states", "method": {"name": "r²SCAN+rVV10, with Löwdin's projections of the states", "program": "our DFT code", "known_error": "In our tests on 61 crystals, our DFT code and VASP agreed within 0.05 eV on a centre and 1 point on a share nine times in ten, but another choice of orbitals often changes a share by 10 to 60% of itself, and typically moves a centre by 0.1 eV, or by 0.3 for an early metal's d and 0.7 for a metal's p."}, "notes": ["Our DFT code projects the states on free atoms' orbitals, made orthogonal by Löwdin's method, and our own script averages over energy, so counts and shares are approximate.", "A shell's centre is the mean energy of the middle 80% of its filled states, over all its element's atoms, and its marks are the means around their 10% and 90% points. Its count includes its share of the bonds, so a formally empty shell has one too.", "What a shell has below the lowest energy that is counted, as in the 2s bands of N, O and F, is left out, so its count can be short.", "Energies are from the Fermi level, and states are counted down to −12 eV, or −17 for As 4s. A shell may have gaps between its marks, so its centre is a mean and needn't be a level. Weight in a distant band can pull a mark far out, and the centre too.", "Densities of states are of both spins, and are converged to about 5%, except beside narrow peaks and in dips. Those at the Fermi level are averaged over about 0.1 eV, so beside a steep edge they take in its tail.", "The rest of the states lies in shells that aren't named, such as most elements' outer s, or in no orbital, as between the atoms. Most metals' empty p shells aren't projected on, so their neighbours' counts and shares take in part of that weight.", "The empty d shell of Ca is projected on for the shares, and not for the counts.", "The d shell of Ca is wide enough to take in part of the neighbours' states, so its weight at the Fermi level can be too high.", "The remaining notes are on the crystal's structure and ground state.", "r²SCAN+rVV10 can give a metal moments that are too large, or that the real one lacks, and can choose the wrong order."], "caution": "The crystal's structure or ground state is in some doubt; see the notes after the results.", "values": {"filled_shells": {"As 4s": {"electrons_per_atom": 1.8, "centre_eV": -10.95, "lower_mark_eV": -11.1, "upper_mark_eV": -9.6}, "As 4p": {"electrons_per_atom": 4.9, "centre_eV": -2.91, "lower_mark_eV": -3.9, "upper_mark_eV": -2.0}, "N 2p": {"electrons_per_atom": 4.9, "centre_eV": -2.81, "lower_mark_eV": -3.7, "upper_mark_eV": -2.2}}, "states_at_the_fermi_level_per_eV_per_atom": 0.07, "mean_states_per_eV_per_atom_in_ranges_from_the_fermi_level": {"−1.5 to 0 eV": 0.22, "−0.3 to 0 eV": 0.1, "0 to 0.3 eV": 0.29, "0 to 1.5 eV": 0.67}, "shares_at_the_fermi_level_percent": {"Ca 3d": 56, "As 4p": 7, "N 2p": 2, "As 4s": 1, "the rest": 35}, "states_at_the_fermi_level_per_eV_per_atom_of_its_element": {"Ca 3d": 0.058, "As 4s": 0.002, "As 4p": 0.021, "N 2p": 0.01}}, "structure": {"cell": {"a": 6.586, "b": 7.704, "c": 11.216, "beta": 124.49}, "sites": [["Ca", "4e", 0.1318, 0.0335, 0.2448], ["Ca", "4e", 0.2084, 0.7137, 0.054], ["Ca", "4e", 0.3623, 0.1569, 0.0559], ["As", "4e", 0.2919, 0.1069, 0.7438], ["N", "2a", 0, 0, 0]], "relaxed_in": "r²SCAN+rVV10", "starting_structure": "a calculated one from the Alexandria database"}, "ground_state": {"method": "r²SCAN+rVV10", "program": "our DFT code", "energy_above_hull_meV_per_atom": 73, "magnetic_order": "ferromagnetic", "kind_of_order_is_decided_in_this_method": false}, "notes_on_the_results": {"notes": ["Within 1.5 eV of the Fermi level the density of states, per eV and atom and averaged over about 0.1 eV, is highest (0.89) at +1.35 eV. Within 1.5 eV of the Fermi level it is lowest (0.011) at the lower end of that range.", "The remaining notes are on the crystal's structure and ground state.", "The magnetic order is undecided, since a rougher run with opposed spins, which are slight within the atomic spheres, ended near or below parallel spins and wasn't followed up.", "The ground state's bands, in r²SCAN+rVV10, touch or overlap only slightly, and that functional can close a real gap."]}, "run_times": {"this_property": ["Our DFT code, r²SCAN+rVV10 single point with density of states, 2 runs (18 atoms, 120 k-points, 630-point k-mesh for the density of states, spin-polarised): 4.7 to 5.3 min each on 16 vCPUs (Intel Xeon).", "Of these, the runs added for the analysis of the shells (methods run: r²SCAN+rVV10) used 84 vCPU-minutes.", "Of these, the runs added for the analysis of the Fermi level (methods run: r²SCAN+rVV10) used 76 vCPU-minutes.", "A calculation may also rest on runs that weren't added for it."]}}